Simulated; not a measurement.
{"formula": "Ti12CuSn3", "space_group": "Pmmm", "property": "relaxed structure and formation energy", "method": {"name": "r²SCAN", "program": "dft", "known_error": "On alloys and other crystals with few anions or none in our tests, it missed measured formation enthalpies by 0.05 eV per atom and volumes by 1.5% on average. Its competing phases and elements may have used any of our builds. Put on one zero, their energies agreed within 0.13 meV per atom in nine of ten, but about one magnetic run in fifty ended in another state."}, "notes": ["A learned potential took the relaxation's first steps, and DFT finished it. No distortion of lower symmetry was looked for, except any that an order of spins or orbitals brings, so the crystal may be unstable against one.", "The values with spin–orbit coupling rest on a further run, with no atom moved and the spins started along c. All the others leave it out.", "The hull is built from a list of measured and predicted phases of these elements, in the same method. Most of those were relaxed by a learned potential and then loosely by DFT, which in a few left the potential's cell as it was.", "In our tests the cohesive energies of 22 transition metals missed by 0.4 eV per atom on average, and a compound carries its elements' errors in proportion.", "The states at the Fermi level are averaged over about 0.1 eV.", "A label such as Ti1 counts that element's sites, in the structure's order.", "The formation energy is relative to ω-Ti (lower in r²SCAN than its usual form), fcc Cu and grey Sn.", "Our list of phases has no other structure of this formula, so none was compared.", "r²SCAN puts grey tin, the reference for Sn, about 0.1 eV per atom too far below white tin, the metal (against the real difference in Mehl et al., arXiv:2010.07168). So a metal's formation energy can be about 0.1 eV too high for each Sn atom, as our fit to measured intermetallics also finds, with a wide scatter. That changes its energy above the hull only where elemental Sn is a competing phase.", "r²SCAN can give a metal moments that are too large, or that the real one lacks, and can choose the wrong order."], "caution": "Some of these results are doubtful; see the notes after them.", "structure": {"cell": {"a": 5.178, "b": 5.197, "c": 10.345}, "sites": [["Ti", "2i", 0.2591, 0, 0], ["Ti", "2j", 0.2485, 0, 0.5], ["Ti", "2r", 0, 0.5, 0.1168], ["Ti", "2r", 0, 0.5, 0.3716], ["Ti", "4v", 0.5, 0.2567, 0.2388], ["Cu", "1f", 0.5, 0.5, 0], ["Sn", "1h", 0.5, 0.5, 0.5], ["Sn", "2q", 0, 0, 0.2499]], "relaxed_in": "r²SCAN", "before_relaxation": {"source": "a calculated one from the Alexandria database", "space_group": "Pmmm", "cell": {"a": 5.171, "b": 5.193, "c": 10.386}, "sites": [["Ti", "2i", 0.2576, 0, 0], ["Ti", "2j", 0.2484, 0, 0.5], ["Ti", "2r", 0, 0.5, 0.1179], ["Ti", "2r", 0, 0.5, 0.3709], ["Ti", "4v", 0.5, 0.2554, 0.2402], ["Cu", "1f", 0.5, 0.5, 0], ["Sn", "1h", 0.5, 0.5, 0.5], ["Sn", "2q", 0, 0, 0.2502]]}}, "values": {"formation_energy_eV_per_atom": -0.245, "energy_above_hull_meV_per_atom": 35, "cohesive_energy_eV_per_atom": 4.61, "band_gap_eV": 0.0, "states_at_fermi_level_per_eV_per_atom": 0.98, "unenhanced_sommerfeld_coefficient_mJ_per_K2_per_mol_of_atoms": 2.31, "density_g_per_cm3": 5.93, "volume_Å3_per_atom": 17.4, "magnetic_order": "antiferromagnetic", "kind_of_order_is_decided_in_this_method": false, "net_moment_μB_per_formula_unit": 0.0, "formation_energy_with_spin_orbit_eV_per_atom": -0.245, "band_gap_with_spin_orbit_eV": 0.0, "states_at_fermi_level_with_spin_orbit_per_eV_per_atom": 0.98, "dimensions_of_bonding": 3, "is_polar": false, "nearest_neighbours_Å": {"Ti–Ti": 2.42, "Ti–Cu": 2.77, "Ti–Sn": 2.89}, "neighbours": {"Ti1 and Ti3": "10 Ti (2 at 2.42 to 2.68 and 8 at 3.07 to 3.16 Å), 2 Cu at 2.86 to 2.88 Å and 2 Sn at 2.91 to 2.94 Å", "Ti2 and Ti4": "10 Ti (2 at 2.57 to 2.66 and 8 at 3.19 to 3.28 Å) and 4 Sn at 2.89 to 2.91 Å", "Ti5": "10 Ti (2 at 2.53 to 2.67 and 8 at 3.07 to 3.28 Å), 1 Cu at 2.77 Å and 3 Sn (2 at 2.91 and 1 at 2.98 Å)", "Cu": "12 Ti (4 at 2.77, 4 at 2.86 and 4 at 2.88 Å) [distorted icosahedron]", "Sn1 and Sn2": "12 Ti at 2.89 to 2.98 Å [icosahedron]"}, "lowest_mixture_of_other_formulas": [{"formula": "Ti3Sn", "space_group": "Pm-3n", "share_of_atoms": 0.75, "formation_energy_eV_per_atom": -0.344, "structure_is_by_analogy": true}, {"formula": "Ti2Cu", "space_group": "I4/mmm", "share_of_atoms": 0.188, "formation_energy_eV_per_atom": -0.117, "structure_is_from": "the Materials Project"}, {"formula": "Ti", "share_of_atoms": 0.062}], "energy_above_that_mixture_meV_per_atom": 35}, "notes_on_the_results": {"notes": ["The relaxed crystal is itself among the listed phases, one from Alexandria.", "The magnetic order is undecided, since the lowest states are too close to rank with confidence."]}, "run_times": {"relaxation_and_ground_state": ["The learned potential PET-MAD, first guess at the structure, which DFT may not use (16 atoms): 14 s on 4 vCPUs (AMD EPYC).", "r²SCAN single point, 2 runs (16 atoms): 14 s (180 k-points, light settings) and 42 s (48 k-points, spin-polarised) on 4 vCPUs (AMD EPYC).", "r²SCAN single point, 45 runs (spin-polarised): from 14 s (16 atoms, 180 k-points, light settings) to 3.5 min (32 atoms, 96 k-points, light settings) on 16 vCPUs, summing to 42 min.", "r²SCAN relaxation, 8 runs (spin-polarised): from 36 s (16 atoms, 144 k-points, 5 steps) to 6.6 min (32 atoms, 72 k-points, 6 steps) on 16 vCPUs, summing to 25 min.", "r²SCAN single point, 7 runs (spin-polarised, light settings): from 73 s to 8.9 min (both of those: 32 atoms, 90 k-points) on 16 vCPUs (AMD EPYC), summing to 28 min.", "r²SCAN single point with band energies (32 atoms, 150 k-points, bands at 91 k-points, spin-polarised): 93 s on 16 vCPUs (AMD EPYC).", "r²SCAN single point with density of states (32 atoms, 32 k-points, 256-point k-mesh for the density of states, spin-polarised): 49 s on 16 vCPUs (AMD EPYC).", "r²SCAN+SOC single point with density of states (32 atoms, 32 k-points, 256-point k-mesh for the density of states): 3.0 min on 16 vCPUs (AMD EPYC).", "Together these used 27 vCPU-hours."]}}